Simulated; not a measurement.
{"formula": "LaSiBO5", "space_group": "P3_1", "property": "point defect", "of": {"defect": "B on Si's site"}, "method": {"name": "r²SCAN supercell at one k-point, searched from several starting structures in PBEsol, relaxed in VASP, given its energies by single points in our DFT code, corrected for its size, and set against HSE06's band edges", "program": "VASP 6.6.1 for the supercells' structures, with our DFT code for their energies, our DFT code for the band edges and the permittivity, and pydefect 0.10.1 for the correction", "known_error": "This sort of defect wasn't checked systematically, but donors' levels deeper than 0.1 eV were 0.4 eV from measured ones on average, and anion vacancies' 0.6 eV; formation energies were 0.5 eV off for Schottky and Frenkel pairs, nearly all in halides, and a like calculation of neutral oxygen vacancies was 0.8 eV off. All those tests but the oxygen vacancies' had VASP's energies for the supercells, and not our DFT code's. The cells weren't relaxed again in our DFT code, which would usually change the energies only slightly. A capture's relaxation and emission peak are more sensitive to that."}, "notes": ["Charges from +3 to −1 were calculated, in a supercell of 72 atoms whose images lie 9.6 Å apart. There, at one mean-value k-point, away from Γ, VASP relaxed 15 defect structures with PBEsol, and then, with r²SCAN, the best at each charge that the defect held. A relaxation stops, often at its first step in the second functional, once it is predicted to gain under 4 meV more in the first or 8 meV in the second, and that gain is counted. One that runs out of steps may have up to 50 meV left. The size correction (after Kumagai and Oba) uses a static permittivity of 10.4 to 11.8 by axis.", "The remaining notes are on the crystal's structure and ground state.", "The gap in r²SCAN is typically 20 to 30% too narrow, by our tests."], "caution": "Some of these results are doubtful; see the notes after them.", "values": {"host_band_gap_eV": 7.18, "stable_charges": [1, 0, -1], "transition_levels": [{"charges": "+1/0", "above_valence_band_eV": 1.04, "below_conduction_band_eV": 6.14}, {"charges": "0/-1", "above_valence_band_eV": 1.53, "below_conduction_band_eV": 5.65}], "formation_energy_with_fermi_level_at_valence_band_top_eV": {"+1": null, "0": 1.54, "-1": 3.07}, "formation_energy_with_fermi_level_in_mid_gap_eV": -0.52, "growth_for_these_energies": {"favours_the_defect": "most", "chemical_potentials_from_elements_at_0_K_eV": {"B": -4.92, "Si": -7.07}, "in_equilibrium_with": ["O₂ gas at 1000 K and 1 bar", "solid La₄B₁₄O₂₇ from the Materials Project", "solid LaBO₃ from the Materials Project"]}, "opposite_growth": {"chemical_potentials_from_elements_at_0_K_eV": {"B": -0.15, "Si": -0.21}, "in_equilibrium_with": ["solid SiO₂ from the Materials Project", "solid LaB₆ from the Materials Project", "solid La₂Si₂O₇ from the Materials Project"], "adds_to_formation_energy_eV": 2.1}, "unpaired_electrons": {"+1": null, "0": 1, "-1": 0}, "capture_of_a_carrier": {"charge_before": 0, "captures": "electron", "zero_phonon_line_eV": 5.65, "relaxation_energy_eV": 1.54, "mean_phonon_energy_meV": 71, "huang_rhys_factor": 21.7, "classical_barrier_to_nonradiative_capture_eV": 2.75, "emission_peak_if_radiative_eV": 4.11, "emission_width_at_300_K_eV": 0.83}}, "structure": {"cell": {"a": 6.89, "c": 6.738}, "sites": [["La", "3a", -0.0008, 0.4093, 0], ["Si", "3a", -0.002, 0.4135, 0.5016], ["B", "3a", 0.1011, 0.1133, 0.3123], ["O", "3a", -0.0513, 0.9476, 0.4518], ["O", "3a", 0.1348, 0.6068, 0.6611], ["O", "3a", 0.1532, 0.3465, 0.361], ["O", "3a", 0.3324, 0.1414, 0.3137], ["O", "3a", 0.5458, 0.3987, 0.6716]], "relaxed_in": "r²SCAN", "starting_structure": "a measured one from the Crystallography Open Database"}, "ground_state": {"method": "r²SCAN", "program": "our DFT code", "energy_above_hull_meV_per_atom": 0, "magnetic_order": "none"}, "notes_on_the_results": {"notes": ["Aligned by the mean electrostatic potential, HSE06's valence-band top lies 0.86 eV below r²SCAN's, and its conduction-band bottom 1.05 eV above r²SCAN's, whose gap is 5.28 eV with the supercell's settings. Unless it is said below, a deep level stays put while those edges move, so its depth changes by that edge's shift.", "The formation energies and levels are from single points in our DFT code with r²SCAN, at the same k-point, on the structures that VASP relaxed: the perfect cell's and the defect's at charges of +1, 0 and −1. The elements' energies are our DFT code's too, as the chemical potentials are. The structures, the spins, the orbitals that decide which states count and the relaxation that follows a capture are VASP's. So are r²SCAN's own gap and band edges above, and the energy by which the perfect crystal traps a carrier, which therefore compares only roughly with the energies here.", "At a charge of −1, it has 4 O at 1.46 to 1.56 Å, where Si had 4 O at 1.60 to 1.66 Å. At a charge of 0, with one unpaired electron and 91% of the atoms' spin on two O, it has 4 O at 1.45 to 1.50 Å, where Si had 4 O at 1.60 to 1.66 Å. At a charge of +1, it has 4 O at 1.41 to 1.50 Å, where Si had 4 O at 1.60 to 1.66 Å, and lies 0.3 Å off the site, and two O have formed a bond of 1.53 Å.", "At a charge of 0 the defect can capture an electron from the conduction-band bottom, which frees 5.65 eV. The atoms then move, by 3.3 amu^½ Å in mass-weighted distance, and give 1.54 eV to phonons, so the emission peaks at 4.11 eV. Of that relaxation, 0.48 eV is the correction for the cell's size, mostly for the ions' polarisation beyond it. The motion and its forces are only those within the cell. By the forces that set off that motion, the phonons' mean energy is 71 meV, and so the Huang–Rhys factor is 22. That makes the band 0.78 eV wide at half its height in the cold, and 0.83 eV at 300 K. The two states' parabolas cross 2.7 eV up, which is the classical barrier to capture without light. Any error in HSE06's gap passes into these energies. Stiff modes rule the phonons' mean energy, so the Huang–Rhys factor is a lower bound. In our tests in GaN, this method's emission peaks were 0.15 to 0.9 eV too low.", "Much of the conduction-band bottom lies on La, whose 4f levels r²SCAN misplaces, so the defect's levels are less sure than usual.", "O₂ is taken as no richer than at 1000 K and 1 bar, and all else is at 0 K. With the Fermi level less than 4.10 eV below the conduction-band bottom its energy is below zero, so it would form until it had pushed the Fermi level back.", "By this method, the last hole at a charge of +1 is bound hardly more deeply, if at all, than one that traps itself in the perfect crystal, which gains 0.99 eV with its self-interaction avoided. So it may belong or pass to the host, and that charge may not be stable. This B has no valence electron left to give once the defect's charge is −1, so at +1 the further holes are on the host's atoms. Only the nearest neighbours are listed, so longer bonds may be left out. HSE06 often makes so wide a gap too narrow, by a few tenths of an eV or, in the widest, by over 2 eV, so levels may lie further from one edge or both than is given, and one just inside the true gap may be missed. The edges' error also passes into the formation energies of charged states, and of those with a shallow or localised carrier.", "With two or more holes, this defect may have a lower structure than the search found, since two O atoms can then bond, and not every pair was tried. So the values that this is likeliest to change aren't given, and the others are for the structures that were found.", "The remaining notes are on the crystal's structure and ground state.", "The crystal's relaxation moved far from the starting structure."]}, "run_times": {"this_property": ["Our DFT code, r²SCAN single point (24 atoms, 4×4×4 k-mesh): 14 s on 4 vCPUs (AMD EPYC).", "Our DFT code, HSE06 single point with band energies (24 atoms, 18 k-points, bands at 6 k-points): 1.7 min on 16 vCPUs (AMD EPYC).", "Our DFT code, r²SCAN single point with band energies (24 atoms, 81 k-points, bands at 4 k-points): 20 s on 4 vCPUs (AMD EPYC).", "Our DFT code, r²SCAN DFPT Γ-point phonons, permittivity and Born charges with their ground state (24 atoms, 4×4×4 k-mesh, further k-points of its own for the field's response): 64 s on 16 vCPUs (AMD EPYC).", "pydefect, finite-size charge corrections, 16 runs: 2 to 3 s each on 4 vCPUs, summing to 35 s.", "Our DFT code, r²SCAN single point, 4 runs (72 atoms, 1 k-point): from 16 s to 49 s (spin-polarised) on 4 vCPUs (Intel Xeon), summing to 2.5 min.", "Its runs, timed or not, include those on the perfect crystal, and any on an element, but not those behind its hull of competing phases."]}}